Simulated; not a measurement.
{"step": "AlH(CH3)2* → Al(CH3)2* + H*", "covered_by": "I*, 8 in the cell, or 5.7 a nm²", "face": "Al₃Ta(110)", "about": "Part of a network of reactions for the thermal atomic layer deposition of Al3Ta on itself. The slab was cut from the crystal at rev-vdW-DF2's lattice (a = 3.846, c = 8.550 Å), and is 8.1 Å thick, with its lowest 57% of atoms held and Al outermost. In rev-vdW-DF2 it had the lowest surface energy of 23 endings of 9 low-index faces that aren't polar, each in its smallest cell, at chemical potentials midway between those of the film's equilibria with its two neighbouring solids. In rev-vdW-DF2's tests of this slab with Cl, CO and an adatom, a finer k-mesh than the energies' moved an energy of adsorption by up to 0.01 eV (0.7%), a wider cell (where the site was the same) by 0.01 eV (0.6%), and more held layers by 0.04 eV (2.3%), where the percentages are of those energies' mean size.", "method": "Plane-wave PAW DFT in our DFT code. rev-vdW-DF2 made the structures and vibrations, from starts that learned potentials proposed, and r²SCAN+rVV10, optB88-vdW and RPBE are single points on those structures. optB88-vdW is close kin to rev-vdW-DF2, so their agreement shows little. RPBE has no dispersion, so it binds large fragments too weakly, to the slab and to each other. A star marks what is adsorbed. Energies are electronic, with no zero-point energy unless they say so. PET-MAD ran with D3 dispersion. The slab is Al66Ta18, with its lowest 48 atoms held, in a cell of 1.40 nm² by 27.5 Å, with a dipole correction. Its k-mesh is 2×2 shifted for structures and 3×3 for energies, which are extrapolated from a Gaussian smearing of 0.2 eV. Each energy had a search for lower electronic states. rev-vdW-DF2's also tested for a magnet, and the other methods have spin only where it found one. In a bond or a structure the slab's atoms are marked (s) and the layer's (l), and z is from the slab's highest atom under the layer alone. Atoms count as bonded within 1.22 times the sum of their covalent radii plus 0.1 Å, and hollows of different stacking aren't told apart. Wavenumbers are with the slab held still, so by the reduced mass the stretch of a bond to one of its atoms is too low, by up to about half where that atom is much the lighter. The layer is held still too, so the stretch of a heavy atom's bond to one of its light atoms can be several times too low. The layer's copies are spectators, and whatever the equation names is added to them. Every structure has that same count, which stay whole on the slab but are arranged anew, and its energy is taken against the layer alone, as its own search arranged it, which needn't be the lowest way. What is added can squeeze the spectators into the rest of a small cell, which can cost more than on a wide face at this coverage. Only a metal atom that is added, bare or in a complex, may bond to spectators, and not if one of its ligands is their like. Any other bond to one counts as another species, and so as another step. Whether such a layer would form, or last at a process's temperature, isn't tested here. Each reactant and product is at its lowest found, in a cell of its own with the whole layer. But AlH(CH3)2* was sought by landing the free molecule, so a lower form may lie behind a barrier. A path may pass through such a form, and the values still count from the given one.", "the_layer_alone_in_rev-vdW-DF2": {"copies_by_their_bonds": {"I to 2 Al": 4, "I to 2 Al and 1 Ta": 2, "I to 1 Al": 2}}, "search": "The learned potential PET-MAD began 18 scans and 40 guesses with the bonds half made, tried tops in 80 further arrangements of the spectators, and refined the lowest. DFT tried 2 of its lowest paths, and a lower one may exist. Moves between sites, of the spectators too, are taken to be faster than the step.", "known_errors": ["Against 15 barriers of small molecules on Ru, Rh, Ir and NiAl, derived from measurements (three are those of functionals that match molecular beams, one of them RPBE), the mean absolute error was 0.41 eV (46% of the mean size) in rev-vdW-DF2, 0.50 (55%) in r²SCAN+rVV10, 0.35 (39%) in optB88-vdW and 0.16 (18%) in RPBE. On average rev-vdW-DF2 put the 7 from the gas 0.56 eV (77%) too low, the 5 splittings on the surface 0.29 eV (31%) too low and the 3 recombinations 0.28 eV (22%) too high. In rev-vdW-DF2, 29 differences between them of over 0.2 eV (0.87 on average) were 58% off, and 86% had the right sign. So rev-vdW-DF2 missed our pass mark (0.2 eV and 25%, with differences under 50% off and 85% right in sign). RPBE met it. Trends between faces are barely tested. No measured case had a halogen, a precursor or a large ligand, or was on Mo or a silicide.", "In all 26 whole reactions that were checked against tabulated enthalpies (of metal halides, carbonyls and RuO₄), all four methods put the way from the gaseous precursor to the film too far uphill, by a mean 1.6 to 1.9 eV a molecule (47% to 57% of the mean size). Their spread doesn't show this error, and how it's shared among the steps is unknown.", "That check is of clean faces. Among spectators only two values were checked, water's binding among O on Ru and CO's barrier to burning among O on Rh (with 0.44 of a layer, against the measured 0.5), and the mean absolute error was 0.18 eV (20% of the mean size) in rev-vdW-DF2, 0.33 (37%) in r²SCAN+rVV10, 0.18 (21%) in optB88-vdW and 0.27 (30%) in RPBE. These are too few for a pass.", "A lower arrangement may exist. A fragment that is no step's reactant has seldom had such a start.", "Of 161 random states and tops on covered faces, a search twice as long from another seed found one lower by over 0.1 eV for 29 (18%), by 1.12 eV at most, and only a higher one for 25. It found one for 1 of the 2 that had none.", "In 14 random cases with no spin in the narrower cells, VASP's r²SCAN+rVV10 gave the saddles' heights over their two ends within 0.008 eV of this program's on average (1.0% of their mean size), and 0.04 eV at worst."], "outcome": "The top is a saddle that was converged on DFT's forces, with a negative curvature along its mode. DFT relaxations from its two sides gave the structures before and after it. Those could stop at 0.05 eV/Å, so either may be a shelf and no true minimum.", "top_above_the_reactants_eV": {"covered": {"rev-vdW-DF2": 0.35, "r²SCAN+rVV10": 0.39, "optB88-vdW": 0.44, "RPBE": 0.51, "range": "0.16 eV, 38% of their mean size (0.09 eV without RPBE)"}, "clean": {"rev-vdW-DF2": 0.45, "r²SCAN+rVV10": 0.55, "optB88-vdW": 0.45, "RPBE": 0.45}}, "top_above_the_free_molecule_eV": {"covered": {"rev-vdW-DF2": -1.08, "r²SCAN+rVV10": -1.17, "optB88-vdW": -1.11, "RPBE": 0.06, "range": "1.23 eV, 144% of their mean size (0.09 eV without RPBE)", "signs": "differ, but only by RPBE's"}, "clean": {"rev-vdW-DF2": -1.25, "r²SCAN+rVV10": -1.41, "optB88-vdW": -1.2, "RPBE": -0.56}}, "top_above_the_products_eV": {"covered": {"rev-vdW-DF2": 0.8, "r²SCAN+rVV10": 0.82, "optB88-vdW": 0.87, "RPBE": 1.43, "range": "0.63 eV, 64% of their mean size (0.07 eV without RPBE)"}, "clean": {"rev-vdW-DF2": -0.2, "r²SCAN+rVV10": -0.22, "optB88-vdW": -0.19, "RPBE": -0.17}}, "reaction_energy_eV": {"covered": {"r²SCAN+rVV10": -0.43, "optB88-vdW": -0.43, "RPBE": -0.92, "signs": "agree"}, "clean": {"rev-vdW-DF2": 0.65, "r²SCAN+rVV10": 0.77, "optB88-vdW": 0.65, "RPBE": 0.62}}, "rise_of_the_top_from_the_clean_face_eV": {"rev-vdW-DF2": 0.17, "r²SCAN+rVV10": 0.24, "optB88-vdW": 0.09, "RPBE": 0.62, "range": "0.53 eV, 189% of their mean size (0.15 eV without RPBE)", "signs": "agree"}, "rates": {"about": "By transition-state theory, at kT/h over the highest in free energy of the top and the two sides, with no tunnelling, diffusion or count of equivalent paths. Where two fragments meet, a constant is per site, and is to be multiplied by both coverages. The adsorbate's atoms vibrate harmonically on a rigid slab, with imaginary modes and those under 50 cm⁻¹ raised to that, which understates the entropy of what is loosely bound. They leave out the layer's own vibrations and the entropy of its arrangements.", "°C": [200, 300, 400], "forward": {"rev-vdW-DF2_zero_point_change_to_the_top_eV": -0.05, "rev-vdW-DF2_prefactor_over_the_top_at_300_°C_per_s": "1.0e+12", "log10_rate_constant_per_s": {"rev-vdW-DF2": [8.8, 9.4, 9.8], "r²SCAN+rVV10": [8.4, 9.0, 9.5], "optB88-vdW": [7.8, 8.6, 9.1], "RPBE": [7.1, 8.0, 8.6], "range": [1.7, 1.4, 1.2], "range_without_RPBE": [1.0, 0.8, 0.7]}}, "backward": {"rev-vdW-DF2_zero_point_change_to_the_top_eV": -0.03, "rev-vdW-DF2_prefactor_over_the_top_at_300_°C_per_s": "8.9e+11", "log10_rate_constant_per_s": {"rev-vdW-DF2": [3.8, 5.2, 6.2], "r²SCAN+rVV10": [3.5, 5.0, 6.1], "optB88-vdW": [3.0, 4.6, 5.7], "RPBE": [-3.0, -0.4, 1.5], "range": [6.8, 5.6, 4.7], "range_without_RPBE": [0.8, 0.6, 0.5]}}, "from_the_gas": {"about": "Of an ideal gas that is trapped at every collision, and then either leaves or takes this step, on 15 sites a nm². It assumes a free way to where the path begins, which may be a ready hole in the layer, so the real chance may be orders of magnitude lower.", "collisions_per_site_and_s_at_10_Pa": [11000.0, 9600.0, 8900.0], "log10_chance_per_collision_if_the_way_in_is_free": {"rev-vdW-DF2": [0.0, 0.0, 0.0], "r²SCAN+rVV10": [0.0, 0.0, 0.0], "optB88-vdW": [0.0, 0.0, 0.0], "RPBE": [-6.9, -6.6, -6.4], "range": [6.9, 6.6, 6.4], "range_without_RPBE": [0.0, 0.0, 0.0]}}}, "in_rev-vdW-DF2": {"apart": {"AlH(CH3)2*": "H to 1 Al; Al to a spectator's I", "Al(CH3)2*": "it lies clear of the slab; Al to a spectator's I (×2)", "H*": "H to 1 Al and 1 Ta"}, "along_the_path": {"before": {"eV_against_the_top_on_the_structures_mesh": -0.02, "parting_Al1–H10_Å": 1.91, "bonded": "H to 1 Ta; Al to a spectator's I (×2)"}, "top": {"eV_against_the_top_on_the_structures_mesh": 0.0, "parting_Al1–H10_Å": 2.25, "bonded": "H to 1 Ta; Al to a spectator's I (×2)"}, "after": {"eV_against_the_top_on_the_structures_mesh": -0.41, "parting_Al1–H10_Å": 4.2, "bonded": "H to 1 Al and 1 Ta; Al to a spectator's I (×2)"}}, "at_the_top": {"bonds_to_the_slab_Å": {"H10–Ta(s)": [1.91]}, "own_bonds_Å": {"Al1–C2": 1.95, "Al1–C6": 1.97}, "bader_charge_e": 0.16, "bader_charges_e": {"Al1": 2.12, "C2": -0.73, "C6": -0.71}, "work_function_eV": {"the_layer_alone": 5.06, "with_it": 4.86}, "wavenumbers_cm-1": "15i 91 122 131 159 170 174 191 212 451 490 553 575 656 682 691 707 1166 1173 1237 1376 1388 1392 1404 2918 2919 2984 2998 3015 3040", "to_the_nearest_spectators_Å": ["Al1–I(l) 2.75", "Al1–I(l) 3.11", "H3–I(l) 3.32"], "structure_Å": "Al1 0.00 0.00 2.75; C2 1.90 -0.46 2.77; H3 2.36 0.14 3.57; H4 2.46 -0.22 1.85; H5 2.05 -1.52 3.01; C6 -1.15 -0.20 4.33; H7 -0.55 -0.79 5.05; H8 -1.39 0.77 4.80; H9 -2.09 -0.74 4.16; H10 -0.54 -0.05 0.56; Ta(s) -0.55 -0.06 -1.35; I(l) 0.16 2.73 2.42; I(l) -0.70 -2.98 2.17; I(l) 4.06 2.75 2.42"}}, "notes": ["AlH(CH3)2* is bound differently on the clean face (Al to 2 Al and 1 Ta; C to 1 Al; H to 1 Al), so the two faces' values are of unlike states.", "Al(CH3)2* is bound differently on the clean face (Al to 4 Al and 1 Ta), so the two faces' values are of unlike states.", "The two faces' tops are bound in unlike ways, so their difference includes a change of path.", "Where a top lies below the reactants or the products, the barrier is only the rise to the higher of those."], "doubts": ["The barrier to getting through the layer from the gas has no estimate here, and may be what limits this step.", "Some of these results are doubtful; see the notes after them."], "notes_on_the_results": {"doubts": ["In rev-vdW-DF2 1 of 6 starts of AlH(CH3)2* didn't stay as they were. The lowest of those moved an atom of the surface by 2.7 Å, 0.15 eV above the given state.", "In rev-vdW-DF2 1 of 5 starts of Al(CH3)2* didn't stay as they were. The lowest of those became Al(CH3)* + CH3*, 0.12 eV above the given state, which may be short-lived."]}, "run_times": ["a search for a fragment's layers with the learned potential PET-MAD (102 atoms): 1,970 s on 16 vCPUs (AMD EPYC).", "anneals by molecular dynamics, and relaxations with a learned potential, and not DFT (92 atoms): 148 s on one shared H100.", "relaxations with a learned potential, and not DFT (92 atoms): 1 s on one shared H100.", "rev-vdW-DF2 relaxation of a slab in our DFT code, 5 runs (92 atoms): 88 to 445 s each on 16 vCPUs (AMD EPYC, Intel Xeon).", "rev-vdW-DF2 single point on a slab in our DFT code, with a search for lower electronic states, 4 runs (92 to 102 atoms): 44 to 739 s each on 16 vCPUs (AMD EPYC, Intel Xeon).", "a search for a fragment's poses with the learned potential PET-MAD (94 atoms): 1,021 s on 16 vCPUs (Intel Xeon).", "a search for a step's saddles with the learned potential PET-MAD, 2 runs (94 to 102 atoms): 479 to 1,826 s each on 16 vCPUs (AMD EPYC).", "a search for a fragment's poses among spectators with the learned potential PET-MAD (102 atoms): 910 s on 16 vCPUs (AMD EPYC).", "rev-vdW-DF2 search for a saddle and its ends in our DFT code, with the learned potential PET-MAD choosing the steps (102 atoms): 798 s on 16 vCPUs (AMD EPYC).", "r²SCAN+rVV10 single point on a slab in our DFT code, with a search for lower electronic states, 2 runs (92 to 102 atoms): 289 to 334 s each on 16 vCPUs (Intel Xeon).", "optB88-vdW single point on a slab in our DFT code, with a search for lower electronic states, 2 runs (92 to 102 atoms): 121 to 165 s each on 16 vCPUs (Intel Xeon).", "RPBE single point on a slab in our DFT code, with a search for lower electronic states, 2 runs (92 to 102 atoms): 43 to 59 s each on 16 vCPUs (AMD EPYC, Intel Xeon).", "rev-vdW-DF2 force constants of an adsorbate by finite differences in our DFT code, 2 runs (102 atoms): 649 to 828 s each on 16 vCPUs (AMD EPYC, Intel Xeon)."]}